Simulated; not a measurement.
{"formula": "NaZr2(AsO4)3", "space_group": "R-3c", "property": "spin–orbit splittings at the band edges", "method": {"name": "r²SCAN with spin–orbit coupling", "program": "dft", "known_error": "In our tests on 11 semiconductors with no atom heavier than tellurium, r²SCAN's split-off energies were typically 5% under the measured ones (in Carrier and Wei, arXiv:cond-mat/0403409), while its gaps are usually too narrow, and its spin splittings have had only one test against measurement (Sakano et al., arXiv:1205.3005)."}, "notes": ["The bands, and so the gap, were made self-consistent with spin–orbit coupling, with no atom moved.", "The crystal has an inversion, which with time reversal keeps every level twofold, so no band's spins are split.", "The remaining notes are on the crystal's structure and ground state.", "The gap in r²SCAN is typically 20 to 30% too narrow, by our tests."], "structure": {"cell": {"a": 9.212, "c": 23.024}, "sites": [["Na", "6b", 0, 0, 0], ["Zr", "12c", 0, 0, 0.1426], ["As", "18e", 0.2913, 0, 0.25], ["O", "36f", 0.0092, 0.1915, 0.1904], ["O", "36f", 0.0225, 0.1843, 0.917]], "relaxed_in": "r²SCAN", "starting_structure": "a measured one from the Crystallography Open Database"}, "values": {"r²SCAN_gap_without_the_coupling_eV": 4.73, "r²SCAN_gap_with_the_coupling_eV": 4.73, "valence_top_at": "Γ", "conduction_bottom_at": "Γ", "valence_spin_splitting_meV": 0, "valence_spin_splitting_coefficient_α_eV_Å": 0, "conduction_spin_splitting_meV": 0, "conduction_spin_splitting_coefficient_α_eV_Å": 0}, "ground_state": {"method": "r²SCAN", "program": "dft", "energy_above_hull_meV_per_atom": 0, "magnetic_order": "none"}, "notes_on_the_results": {"notes": ["Without the coupling, neither edge is a threefold level that lies clear of the other bands, so no split-off energy is given."]}, "run_times": {"this_property": ["r²SCAN+SOC single point with band energies (36 atoms, 16 k-points, with a search for the band edges over many further k-points): 24 s on 16 vCPUs (AMD EPYC)."]}}